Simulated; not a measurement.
{"formula": "La3Zn3Ge2SbO14", "space_group": "P321", "property": "second-order optical susceptibility", "method": {"name": "r²SCAN perturbation theory to third order, for the electrons at low frequency with the ions held", "program": "The DFT code, with our own scripts for the figures over directions", "known_error": "In our tests on 17 crystals with gaps over 1.5 eV in r²SCAN, a main entry was typically 15% from the one measured with infrared light and at worst 3 times it, in NaNO₂, and small entries were far rougher."}, "notes": ["The response has local fields but no excitons, and keeps r²SCAN's own gap, which is about 3.6 eV on its k-mesh, though a mesh can miss the band edges.", "d is half of χ⁽²⁾, in Voigt's notation with x along a and z along c. Symmetry, and Kleinman's at low frequency, gives the entries that aren't listed, and all change sign in the inverted crystal.", "A powder's d is Kurtz and Perry's root mean square over orientations, which ignores phase matching. The largest d is a size, without its sign.", "Miller's ratio is the powder's d over the cube of the mean linear susceptibility.", "r²SCAN can make the gap of an oxide of Zn far too narrow and the electrons' response too large, as in our tests it made ZnO's d₃₃ three times what Zu et al. (arXiv:2304.14532) measured.", "The values leave out spin–orbit coupling.", "The remaining notes are on the crystal's structure and ground state.", "The gap in r²SCAN is typically 20 to 30% too narrow, by our tests."], "caution": "Some of these results are doubtful; see the notes after them.", "values": {"powder_d_pm_per_V": 1.85, "largest_d_with_pump_and_harmonic_polarised_alike_pm_per_V": 2.69, "light_polarised_for_that_d": "along a", "d_pm_per_V": {"d11": -2.69}, "refractive_indices_for_light_polarised": {"across c": 1.928, "along c": 1.939}, "miller_ratio_pm_per_V": 0.091}, "structure": {"cell": {"a": 8.328, "c": 5.238}, "sites": [["La", "3e", 0.4213, 0, 0], ["Zn", "3f", 0.7633, 0, 0.5], ["Ge", "2d", "1/3", "2/3", 0.5502], ["Sb", "1a", 0, 0, 0], ["O", "2d", "1/3", "2/3", 0.2169], ["O", "6g", 0.0837, 0.2238, 0.2192], ["O", "6g", 0.1516, 0.6811, 0.6994]], "relaxed_in": "r²SCAN", "starting_structure": "a measured one from the Crystallography Open Database"}, "ground_state": {"method": "r²SCAN", "program": "dft", "energy_above_hull_meV_per_atom": 3, "magnetic_order": "none"}, "notes_on_the_results": {"notes": ["A vibration at Γ is imaginary, at 57i cm⁻¹, so in r²SCAN the crystal would distort, unless zero-point motion or heat holds it. The values are for the structure as it stands.", "The remaining notes are on the crystal's structure and ground state.", "The crystal's relaxation began in space group C2 with 23 atoms in the primitive cell, and ended within 0.03 Å of the higher symmetry of space group P321."]}, "run_times": {"this_property": ["r²SCAN DFPT Raman tensors and χ⁽²⁾ with their ground state (23 atoms, 12 k-points, 45-point k-mesh for the density and further k-points of its own for the field's response): 2.9 min on 16 vCPUs (AMD EPYC)."]}}